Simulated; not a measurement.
{"material": "amorphous Zn₃₄In₃₀Zr₂₅Ga₁₁ oxide", "nominal_atomic_percent": {"Ga": 4.48, "In": 12.22, "O": 59.27, "Zn": 13.85, "Zr": 10.18}, "how_its_cells_were_made": "The learned potential PET-MAD-S 1.6 cooled 6 melts of about 100 atoms (starting temperature 3600 to 4200 K) at 80 to 270 K/ps, with its pressure corrected to DFT's, to 45% of their starting temperature, and then to 300 K in a few ps. VASP, in r²SCAN+rVV10 without spin, then relaxed each glass's atoms and volume at 0 K. Springs kept the hot anions from pairing. So fast a quench leaves more disorder than a real glass has, and the composition may really crystallise or unmix.", "cell": "Number 3 of 6. One cell's values scatter about the glass's.", "atoms_in_the_cell": {"Ga": 4, "In": 12, "O": 60, "Zn": 14, "Zr": 11}, "structure": {"method": "A learned potential's quench, last relaxed in r²SCAN+rVV10 by our DFT code.", "cubic_cell_side_angstrom": 10.757, "positions_angstrom": {"Ga": [[7.33, 3.77, 6.33], [4.04, 5.12, 1.13], [2.6, 10.53, 7.88], [7.02, 0.18, 2.39]], "In": [[0.7, 9.32, 5.29], [9.0, 2.09, 0.38], [3.4, 0.12, 2.13], [4.93, 1.83, 7.45], [6.2, 7.0, 5.8], [8.62, 8.93, 0.19], [0.69, 10.2, 10.51], [5.72, 2.78, 1.86], [1.67, 2.8, 1.93], [4.43, 4.97, 8.53], [10.52, 10.68, 2.7], [9.4, 2.99, 3.54]], "O": [[1.2, 0.09, 6.54], [1.37, 9.15, 3.27], [7.45, 9.76, 9.31], [1.68, 6.41, 3.06], [3.66, 2.07, 1.11], [5.27, 8.86, 6.0], [9.09, 0.01, 6.99], [1.43, 0.61, 1.43], [10.12, 9.04, 9.49], [6.38, 1.48, 9.03], [2.4, 8.04, 5.66], [9.56, 4.96, 4.21], [0.29, 6.36, 8.6], [10.25, 6.01, 0.9], [5.41, 6.61, 7.71], [0.44, 1.63, 3.92], [4.63, 4.32, 2.73], [2.18, 3.65, 3.96], [4.03, 9.84, 0.51], [5.46, 1.01, 3.05], [10.37, 3.09, 1.63], [8.53, 1.05, 3.12], [4.14, 6.97, 1.27], [9.63, 0.12, 0.73], [3.02, 5.22, 6.83], [6.09, 3.68, 7.69], [3.5, 3.07, 8.63], [3.08, 0.46, 4.1], [7.62, 3.86, 2.26], [3.67, 0.41, 6.48], [9.43, 1.87, 9.04], [4.45, 9.09, 3.2], [1.54, 8.29, 0.42], [0.88, 2.64, 6.68], [8.73, 4.67, 7.18], [6.99, 9.86, 4.06], [1.54, 0.73, 9.14], [6.3, 0.82, 6.02], [5.21, 8.54, 9.48], [2.31, 4.56, 0.86], [10.62, 7.98, 6.62], [4.4, 6.51, 4.55], [6.74, 9.5, 1.21], [9.63, 9.84, 4.5], [2.86, 6.25, 9.44], [8.31, 2.52, 5.38], [0.64, 3.86, 9.39], [7.84, 6.99, 10.37], [6.28, 4.77, 5.16], [8.29, 3.99, 10.28], [9.56, 8.58, 2.07], [5.29, 4.49, 10.61], [0.63, 5.68, 5.99], [8.03, 7.49, 7.27], [8.03, 6.96, 4.76], [6.9, 1.37, 0.78], [2.64, 8.69, 8.33], [7.11, 6.63, 2.22], [3.98, 2.81, 5.69], [4.14, 0.35, 8.99]], "Zn": [[5.74, 7.99, 2.06], [7.44, 5.31, 3.64], [0.01, 1.21, 7.74], [8.4, 8.44, 3.61], [6.6, 3.32, 9.6], [3.09, 1.78, 10.02], [8.02, 0.67, 8.45], [0.78, 5.11, 4.16], [9.6, 3.81, 8.66], [6.86, 7.48, 8.82], [1.86, 3.79, 7.78], [9.31, 8.91, 7.79], [0.46, 7.57, 2.0], [4.49, 8.43, 7.64]], "Zr": [[2.98, 7.76, 3.77], [5.76, 10.51, 10.16], [4.0, 4.51, 4.71], [9.45, 6.27, 6.18], [1.72, 6.85, 7.3], [2.06, 1.79, 5.28], [3.4, 8.07, 10.44], [8.28, 5.57, 0.88], [4.95, 10.51, 4.86], [8.17, 0.47, 5.24], [0.97, 5.56, 10.31]]}}, "density": {"method": "The volume that VASP's r²SCAN+rVV10 gave after the learned potential's quench.", "known_error": "It was 4% from the measured density (root mean square) in 45 oxide glasses and dense films.", "g_per_cm3": 6.05}, "thermal_conductivity": {"method": "Calculated by the harmonic theory of Allen and Feldman, in r²SCAN+rVV10 without spin, by our plane-wave PAW DFT code. That relaxed the cell's atoms again at its volume, to 0.003 eV/Å, and found its force constants by perturbation theory, at 500 eV and Γ. They were interpolated to 4×4×4 wavevectors, with the long-ranged forces of the Born charges. A mode's diffusivity sums its couplings to the others by the heat flux, and we gave that sum's delta function a Gaussian's standard deviation of 1 meV, which is four spacings of the lower half of the modes. The modes have Bose–Einstein statistics, and the structure is frozen at every temperature. Anharmonicity, the long free paths of sound waves, any electrons' heat and a film's interfaces are left out.", "known_error": "It usually reads low, and it failed its check on films. For about 55 bulk oxide glasses at room temperature, it gave a median 0.8 of the measured value, and 0.65 to 1.1 for eight in ten. About a quarter of those were measured as diffusivities, which we multiplied by our own heat capacities. For 19 oxide and nitride films the median was 0.8 too, but that range was 0.5 to 1.6, and it predicted the changes between one laboratory's films no better than assuming none. In–Zn and In–Ga–Zn oxides read 0.45 to 0.75, and no oxide of Hf or Zr could be checked. Other temperatures are nearly unchecked, and the cold values can be much lower still, as Si₃N₄'s was at 100 K.", "at_300_k_w_per_m_k": 0.924, "along_x_y_and_z_at_300_k_w_per_m_k": [0.926, 0.902, 0.944], "by_temperature_w_per_m_k": {"100 K": 0.495, "150 K": 0.668, "200 K": 0.787, "250 K": 0.868, "300 K": 0.924, "400 K": 0.99, "500 K": 1.03, "600 K": 1.05}}, "dielectric_response": {"method": "Perturbation theory in r²SCAN+rVV10 by our DFT code, on a shifted 2×2×2 mesh, with the ions' part from the harmonic modes at Γ. One soft mode can dominate that part in a cell.", "known_error": "These weren't themselves checked against measurements. In 356 oxide cells both constants were a median 2% above those of a method in VASP, whose static constant erred by about 25% against measured oxides. That one was 1.6 to 1.8 times too high for five of nine films with much La or Zr, and only 0.4 to 0.6 of the four highest measured constants, those of Nb₂O₅, SrTa₂O₆, LaLuO₃ and a bismuth borate.", "electronic_dielectric_constant": 4.37, "static_dielectric_constant": 18.4, "mean_born_charges_e": {"Ga": 3.03, "In": 3.35, "O": -2.29, "Zn": 2.19, "Zr": 4.95}}, "notes_on_the_results": {"remarks": ["2 of the 6 melts showed Bragg peaks at first, and ended amorphous only when cooled again, faster."]}, "run_times": ["r²SCAN+rVV10 relaxation, perturbation theory with a field and Allen–Feldman sums in our DFT code (101 atoms): 642 s on 16 vCPUs (AMD EPYC)."]}